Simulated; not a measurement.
{"formula": "K2CdPt2O6", "space_group": "C2/m", "property": "relaxed structure and formation energy", "method": {"name": "r²SCAN", "program": "our DFT code", "known_error": "On oxides and halides in our tests, it missed measured formation enthalpies by 0.07 eV per atom and volumes by 1% on average. Its competing phases and elements may have used any of our builds. Put on one zero, their energies agreed within 0.13 meV per atom in nine of ten, but about one magnetic run in fifty ended in another state."}, "notes": ["A learned potential took the relaxation's first steps, and DFT finished it. No distortion of lower symmetry was looked for, except any that an order of spins or orbitals brings, so the crystal may be unstable against one.", "The values with spin–orbit coupling rest on a further run, with no atom moved. All the others leave it out. In our tests on six compounds, our DFT code and VASP differed by 0.01 eV per atom on average in the coupling's effect on the formation energy.", "The hull is built from a list of measured and predicted phases of these elements, in the same method. Most of those were relaxed by a learned potential and then loosely by DFT, which in a few left the potential's cell as it was.", "In our tests the cohesive energies of 22 transition metals missed by 0.4 eV per atom on average, and a compound carries its elements' errors in proportion.", "A label such as O1 counts that element's sites, in the structure's order.", "The formation energy is relative to bcc K, hcp Cd, fcc Pt and O₂ molecules.", "Our list of phases has no other structure of this formula, so none was compared.", "The gap of an oxide of Zn, Cd, In or tetravalent Sn in r²SCAN is often half the real one."], "structure": {"cell": {"a": 5.5, "b": 9.697, "c": 6.289, "beta": 106.25}, "sites": [["K", "4g", 0, 0.1616, 0], ["Cd", "2c", 0, 0, 0.5], ["Pt", "4h", 0, 0.3343, 0.5], ["O", "4i", 0.3072, 0, 0.3254], ["O", "8j", 0.2327, 0.1817, 0.6718]], "relaxed_in": "r²SCAN", "before_relaxation": {"source": "a guess, made by putting other elements into another crystal's structure, and relaxing or resizing it with learned potentials", "space_group": "C2/m", "cell": {"a": 5.485, "b": 9.663, "c": 6.315, "beta": 105.97}, "sites": [["K", "4g", 0, 0.1601, 0], ["Cd", "2c", 0, 0, 0.5], ["Pt", "4h", 0, 0.3345, 0.5], ["O", "4i", 0.3072, 0, 0.3245], ["O", "8j", 0.2329, 0.1821, 0.6731]]}}, "values": {"formation_energy_eV_per_atom": -1.13, "energy_above_hull_meV_per_atom": 0, "cohesive_energy_eV_per_atom": 3.96, "band_gap_eV": 1.92, "gap_is_direct": false, "least_direct_gap_eV": 2.13, "density_g_per_cm3": 6.98, "volume_Å3_per_atom": 14.64, "magnetic_order": "none", "formation_energy_with_spin_orbit_eV_per_atom": -1.146, "band_gap_with_spin_orbit_eV": 1.88, "least_direct_gap_with_spin_orbit_eV": 2.08, "dimensions_of_bonding": 3, "is_polar": false, "nearest_neighbours_Å": {"Pt–O": 2.05, "Cd–O": 2.26, "K–O": 2.65}, "neighbours": {"K": "6 O (2 at 2.65, 2 at 2.72 and 2 at 2.75 Å)", "Cd": "6 O (2 at 2.26 and 4 at 2.27 Å) [CdO₆ octahedron, angles 78 to 102°]", "Pt": "6 O (2 at 2.05 and 4 at 2.06 Å) [PtO₆ octahedron, angles 78 to 97°]", "O1": "2 Pt at 2.06 Å, 1 Cd at 2.26 Å and 2 K at 2.75 Å", "O2": "2 Pt at 2.05 and 2.06 Å (102° apart), 1 Cd at 2.27 Å and 2 K at 2.65 and 2.72 Å"}, "shortest_distances_of_other_pairs_Å": {"K–K": 3.13, "Cd–Pt": 3.19, "Pt–Pt": 3.2, "K–Cd": 3.51, "K–Pt": 3.55}, "lowest_mixture_of_other_formulas": [{"formula": "K2PtO3", "space_group": "P6_3/mcm", "share_of_atoms": 0.409, "formation_energy_eV_per_atom": -1.233, "structure_is_by_analogy": true}, {"formula": "Cd2PtO4", "space_group": "Pbam", "share_of_atoms": 0.318, "formation_energy_eV_per_atom": -1.059, "structure_is_from": "OQMD"}, {"formula": "K2Pt3O7", "space_group": "Pnma", "share_of_atoms": 0.273, "formation_energy_eV_per_atom": -1.0, "structure_is_by_analogy": true}], "energy_above_that_mixture_meV_per_atom": -16}, "notes_on_the_results": {"notes": ["Through its 6 O, Cd shares edges with 6 Pt. Through its 6 O, Pt shares edges with 3 Cd and 3 Pt. That count leaves out K.", "The relaxed crystal is itself among the listed phases, one built by analogy with a form of K₂ZnPt₂O₆.", "No moments survive from a start with parallel spins.", "The band gap is indirect, from the zone-boundary point k = (0, 1, 0) to a point near k = (0.66, 0, −0.38). The least direct gap lies at a point near k = (0.1, 1, 0.14). Here k is in the reciprocal axes of the conventional cell."]}, "run_times": {"relaxation_and_ground_state": ["The learned potential PET-MAD, first guess at the structure, which DFT may not use (11 atoms): 11 s on 4 vCPUs (AMD EPYC).", "Our DFT code, r²SCAN single point, 3 runs (11 atoms): from 9 s (36 k-points) to 21 s (240 k-points) on 4 vCPUs (Intel Xeon), summing to 47 s.", "Our DFT code, r²SCAN relaxation (11 atoms, 80 k-points, 6 steps): 8 s on 16 vCPUs (AMD EPYC).", "Our DFT code, r²SCAN single point with band energies, 3 runs (11 atoms, 4×4×4 k-mesh): from 15 s (bands at 39 k-points) to 23 s (bands at 111 k-points) on 4 vCPUs (Intel Xeon), summing to 53 s.", "Our DFT code, r²SCAN+SOC single point with band energies (11 atoms, 36 k-points, bands at 13 k-points): 5 s on 16 vCPUs (AMD EPYC).", "Together these used 11 vCPU-minutes."]}}